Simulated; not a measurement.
{"formula": "KAc2UO6", "space_group": "Pnnm", "property": "relaxed structure and formation energy", "method": {"name": "r²SCAN+U (U = 1 eV on uranium)", "program": "dft", "known_error": "On oxides and halides of Ce and uranium in our tests, it missed measured formation enthalpies by 0.04 eV per atom on average."}, "notes": ["A learned potential took the relaxation's first steps, and DFT finished it. No distortion of lower symmetry was looked for, except any that an order of spins or orbitals brings, so the crystal may be unstable against one.", "The values with spin–orbit coupling rest on a further run, with no atom moved and the spins started along c. All the others leave it out.", "The hull is built from a list of measured and predicted phases of these elements, in the same method. Most of those were relaxed by a learned potential and then loosely by DFT, which in a few left the potential's cell as it was.", "The energies of the metals with a U, and of O₂, F₂ and Cl₂, each have a shift that is fitted to measured formation enthalpies.", "A label such as O1 counts that element's sites, in the structure's order.", "The formation energy is relative to bcc K, fcc Ac, uranium's fitted energy and O₂'s fitted energy.", "Our list of phases has no other structure of this formula, so none was compared.", "The moments on uranium are the spins alone, without the orbital moment, which opposes the spin and is usually as large or larger. The real moments on uranium, and their order, may be quite different, or they may vanish.", "Actinium and uranium have no stable isotopes, so this crystal is radioactive.", "The formation energy isn't corrected for spin–orbit coupling.", "In our tests on UO₂, CeO₂ and CeF₃, the gap in r²SCAN+U was about 1 to 3 eV too narrow (against the measured gaps in Chen and Kaltsoyannis, J. Phys. Chem. C 126, 11426, 2022; Lukens et al., Chemical Science, 2023; and Itoh et al., Journal of Luminescence, 2009).", "With spin–orbit coupling a gap in r²SCAN+U is usually too narrow, so it needn't be nearer the real one than the gap without.", "r²SCAN+U can choose the wrong magnetic order, or give one to a crystal that really has none."], "caution": "Some of these results are doubtful; see the notes after them.", "values": {"formation_energy_eV_per_atom": -3.416, "energy_above_hull_meV_per_atom": 54, "band_gap_eV": 2.48, "gap_is_direct": true, "least_direct_gap_eV": 2.48, "density_g_per_cm3": 7.26, "volume_Å3_per_atom": 18.93, "magnetic_order": "ferromagnetic", "kind_of_order_is_decided_in_this_method": false, "net_moment_μB_per_formula_unit": 1.0, "band_gap_with_spin_orbit_eV": 2.34, "dimensions_of_bonding": 3, "is_polar": false, "nearest_neighbours_Å": {"U–O": 2.11, "Ac–O": 2.47, "K–O": 2.52}, "neighbours": {"K": "6 O (2 at 2.52 and 4 at 3.26 Å, the nearest two 180° apart) [4 more O at 3.64 Å]", "Ac": "6 O (2 at 2.47, 2 at 2.52 and 2 at 2.60 Å)", "U": "6 O (2 at 2.11 and 4 at 2.20 Å) [UO₆ octahedron, angles 83 to 97°]", "O1": "1 U at 2.11 Å, 1 K at 2.52 Å and 2 Ac at 2.60 Å", "O2": "1 U at 2.20 Å, 2 Ac at 2.47 and 2.52 Å and 1 K at 3.26 Å"}, "shortest_distances_of_other_pairs_Å": {"Ac–U": 3.71, "K–Ac": 3.81}, "lowest_mixture_of_other_formulas": [{"formula": "Ac3UO7", "space_group": "Cmcm", "share_of_atoms": 0.733, "formation_energy_eV_per_atom": -3.789, "structure_is_from": "Alexandria"}, {"formula": "K3UO4", "space_group": "P2/c", "share_of_atoms": 0.267, "formation_energy_eV_per_atom": -2.591, "structure_is_by_analogy": true}], "energy_above_that_mixture_meV_per_atom": 54}, "structure": {"cell": {"a": 6.152, "b": 6.388, "c": 9.633}, "sites": [["K", "2a", 0, 0, 0], ["Ac", "4f", 0, 0.5, 0.216], ["U", "2b", 0, 0, 0.5], ["O", "4g", 0.1972, 0.3452, 0], ["O", "8h", 0.1553, 0.1964, 0.3409]], "relaxed_in": "r²SCAN+U (U = 1 eV on uranium)", "before_relaxation": {"source": "a calculated one from the Alexandria database", "space_group": "Pnnm", "cell": {"a": 6.166, "b": 6.406, "c": 9.702}, "sites": [["K", "2a", 0, 0, 0], ["Ac", "4f", 0, 0.5, 0.2148], ["U", "2b", 0, 0, 0.5], ["O", "4g", 0.1962, 0.3471, 0], ["O", "8h", 0.1542, 0.1966, 0.341]]}}, "notes_on_the_results": {"notes": ["The lowest orders that were compared lie within 1 meV per magnetic atom of each other, so in this method the crystal would order only below about 10 K, if at all, unless other pairs of spins couple more strongly.", "Through its 6 O, Ac shares edges with 1 Ac and 2 U, and corners with 4 Ac (Ac–O–Ac 127°) and 2 U. Through its 6 O, U shares edges with 4 Ac, and corners with 4 Ac. That count leaves out K.", "The magnetic order is undecided, since the lowest states are too close to rank with confidence.", "Occupations of the f shells' natural orbitals, out of 1 for each spin, with U = 1 eV on uranium: U, majority 0.99, 0.26, 0.21, 0.20, 0.09, 0.08, 0.06 and minority 0.21, 0.16, 0.15, 0.08 × 2, 0.06, 0.00. These 5f orbitals are found without spin–orbit coupling, which would mix them, so the real states are combinations of them.", "The electrons with a U may settle in several states, and this is the lowest that a search found in this cell.", "The band gap is direct, at Γ. Both edges of the gap belong to the majority spin."]}, "run_times": {"relaxation_and_ground_state": ["The learned potential PET-OMat, first guess at the structure, which DFT may not use (20 atoms): 10 s on 4 vCPUs (Intel Xeon).", "r²SCAN+U single point, 11 runs: from 34 s (20 atoms, 18 k-points, light settings) to 2.2 min (40 atoms, 8 k-points, spin-polarised, light settings) on 4 vCPUs (Intel Xeon), summing to 15 min.", "r²SCAN+U single point, 6 runs (spin-polarised): from 16 s (40 atoms, 12 k-points, light settings) to 2.7 min (40 atoms, 48 k-points) on 16 vCPUs, summing to 6.2 min.", "r²SCAN+U search for the lowest filling of the orbitals, 2 runs (20 atoms, 8 k-points, spin-polarised, light settings): 45 to 54 s each on 4 vCPUs (Intel Xeon).", "r²SCAN+U relaxation (20 atoms, 24 k-points, spin-polarised, 6 steps): 2.0 min on 16 vCPUs (Intel Xeon).", "r²SCAN+U single point with band energies, 3 runs (20 atoms, spin-polarised): from 35 s (18 k-points, bands at 13 k-points) to 1.9 min (96 k-points, bands at 66 k-points) on 16 vCPUs (Intel Xeon), summing to 3.4 min.", "r²SCAN+U+SOC single point with band energies, 2 runs (20 atoms, 18 k-points): 3.7 min (bands at 13 k-points) and 18 min (with a search for the band edges over many further k-points) on 16 vCPUs (Intel Xeon).", "Together these used 9.9 vCPU-hours."]}}